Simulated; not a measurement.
{"film": "hydrogenated amorphous silicon carbonitride (SiCN:H) with 21% H", "gas": "HBr", "bond": "Si–H", "reaction": "Si–H + HBr → Si–Br + H₂", "method": "Plane-wave PAW DFT in VASP 6.6.1, at Γ, in fixed periodic cells with one molecule and no spin. The learned potential PET-MAD, with D3(BJ), proposed paths from each bond's roomiest sides, chose the bonds that DFT repeats, and chose the optimiser's steps. r²SCAN+rVV10 converged every minimum and saddle on its own forces at 400 eV, and relaxed down both sides of each saddle. Vibrations, and the energies that an outcome or a doubt quotes, are also at those settings. The other energies are single points at those structures, at 600 eV and with harder PAW datasets for most non-metals, in r²SCAN+rVV10, r²SCAN, rev-vdW-DF2 and PBE0-D3(BJ), of which the last three may prefer other structures. The top and the products were also tried as a triplet and with opposed spins, in r²SCAN+rVV10.", "cells": "The film is modelled by 5 periodic cells, with no surface, which were chosen from 12 for a low energy and a wide gap. Each was built from chosen groups, with no dangling bond, by Wooten, Winer and Weaire's bond switching on our own rough springs, at a chosen 2.35 g/cm³, so its chemistry is assumed, and a deposited film has more defects. The learned potential PET-MAD-S 1.6 then relaxed each, with or without a brief anneal, and kept whichever of 60 or more local disturbances lowered it, and r²SCAN+rVV10 relaxed it to zero stress. Relaxing them broke a few bonds in four of the five, so their gaps and their easiest reactions may be those of defects. This record uses 5 of them, with their atoms relaxed again in VASP.", "atoms_in_a_cell": {"Si": 46, "N": 32, "C": 26, "H": 28}, "check_against_measurements": "These reactions missed our check against the literature, which is thin, and covers only H₂O and H₂ at Si–O, Ge–O, Si–Si and Si–N. With zero-point energies, r²SCAN+rVV10's lowest energies of reaction were 0.5 to 1.6 eV under four measured enthalpies, in silica, a sodium silicate and amorphous silicon, with one sign right. That mean error of 1.1 eV, or 530% of their size, misses both our first mark of 35% and the looser 0.3 eV that replaced it. Looking afterwards, we found each measured value between our lowest and typical ones, so these quickly made cells' most strained bonds are probably weaker than those that such measurements see. Only two of three measured orders were right, as H₂ came out harder to free from silicon than from its nitride. Two barriers met their mark of 25% on average, which says little: H₂'s release from silicon was 36% too high, and SiO₂'s typical barrier for H₂O matched a value that a model only extrapolates from the growth of cracks.", "known_errors": "In 14 such reactions of small molecules, all four functionals put the top too low against CCSD(T), by 0.16 to 0.23 eV on average (12 to 18%). So their agreement doesn't bound the error, and a rate may be 10³ to 10⁴ times too high at 25 °C, though tunnelling would raise the true one. Their energies of reaction were 0.03 to 0.05 eV off (4 to 8%). At 26 bonds in films, none of them a sulphide or selenide, our second DFT code agreed in r²SCAN+rVV10 to about 0.01 eV (1 to 2%). So did a 2×2×2 mesh, but for In₂O₃ and silicon's Si–Si, where it was 0.05 to 0.08 eV higher (3 to 13%). The search can miss the molecule's lowest pose near a bond, which leaves a barrier too low. The rest is by the learned potential. In a cell twice as wide, tops moved by 0.05 eV on average (3%) and products by 0.08 eV (13%), mostly down. The choice of random bonds leaves a typical value unsure by about 0.2 eV (11% of a top, and 27% of an energy of reaction), and a lowest value depends on these cells' few most strained bonds. In eight cases of silicon's compounds with no metal, a search with twice the effort moved no lowest or median top or energy of reaction by over 0.07 eV (7% of their mean size).", "definitions": "The molecule H–Y splits across one of the film's bonds M–X, to give M–Y and X–H. Here M is Si, X is H, and Y is the molecule's Br. Energies over the free gas include the strain of making room in a cell of fixed volume, which a surface would spare, and which can outweigh the bonds' own energies in a dense film or for a large molecule. The molecule reacts alone, inside the film. A second molecule, a surface, a charge or a radical can lower the barrier greatly. Other reactions, as where H goes to an atom that isn't bonded to M, weren't searched, and may be easier or end lower. These products too may lie lower once they have moved further apart. The top is the path's highest saddle, and the barrier counts from the lowest minimum found before it, which is usually the intact molecule near the bond or bound to M. Its way through the film to that minimum isn't included, and may be the slower step. The potential also proposed other forms of the molecule and of the products near the path's two ends, and the ways between those and the path weren't followed. The energy of reaction is that of the products' lowest form found, with the molecule that leaves taken to the gas. Where the film relaxed lower once the gas was taken away, energies count from that. Rates are for one bond, by harmonic transition-state theory, with no tunnelling or back reaction. Only the molecule, M, X and X's own H vibrate, none more softly than 60 cm⁻¹. A prefactor goes with the barrier as given, and so holds the zero-point term. The rate at 1 bar is the rate once there times the chance that a molecule is there, in equilibrium with an ideal gas, and free energies have each gas at 1 bar. The film needn't last at these temperatures.", "search": "The cells have 30 such bonds. The potential searched 30 at random. At the random ones it found a saddle at 12, products that didn't last at 10, the molecule splitting at another bond first at 5 and no path at 3. Those counts aren't DFT's.", "summary_eV": {"the lowest top over the free gas": {"r²SCAN+rVV10": 0.03, "r²SCAN": 0.45, "rev-vdW-DF2": -0.1, "PBE0-D3(BJ)": 0.09, "note": "Of the 7 bonds studied, the molecule splits at another bond first at 1. By the potential, the molecule splits at another bond first at 5 of 30 random bonds, so it may have easier ways to react."}, "the barrier at the bond with the lowest top": {"r²SCAN+rVV10": 0.56, "r²SCAN": 0.61, "rev-vdW-DF2": 0.44, "PBE0-D3(BJ)": 0.72, "note": "Of the 7 bonds studied, the molecule splits at another bond first at 1. By the potential, the molecule splits at another bond first at 5 of 30 random bonds, so it may have easier ways to react."}, "the lowest energy of reaction": {"r²SCAN+rVV10": -1.18, "r²SCAN": -0.91, "rev-vdW-DF2": -1.14, "PBE0-D3(BJ)": -1.25}, "a typical top over the free gas": {"r²SCAN+rVV10": 1.27, "r²SCAN": 1.66, "rev-vdW-DF2": 1.18, "PBE0-D3(BJ)": 1.16, "note": "It's over 3 bonds. The potential found a path of this reaction's own at only 12 of 30 random bonds."}, "a typical barrier": {"r²SCAN+rVV10": 0.65, "r²SCAN": 0.66, "rev-vdW-DF2": 0.6, "PBE0-D3(BJ)": 0.73, "note": "It's over 3 bonds. The potential found a path of this reaction's own at only 12 of 30 random bonds."}, "a typical energy of reaction": {"r²SCAN+rVV10": -0.68, "r²SCAN": -0.41, "rev-vdW-DF2": -0.67, "PBE0-D3(BJ)": -0.81, "note": "It's over 3 bonds. The potential found a path of this reaction's own at only 12 of 30 random bonds."}}, "methods_agree_on": {"the sign of the lowest energy of reaction": true, "the sign of a typical energy of reaction": true, "the order of the bonds' tops": true, "the order of their energies of reaction": true}, "bonds": [{"cell": 1, "atoms_M_and_X": [37, 107], "chosen_for": "being typical", "outcome": "The path has one saddle.", "over_the_free_gas_and_the_bare_film_eV": {"before the top": {"r²SCAN+rVV10": 1.34, "r²SCAN": 1.72, "rev-vdW-DF2": 1.36, "PBE0-D3(BJ)": 1.09}, "top": {"r²SCAN+rVV10": 1.71, "r²SCAN": 2.1, "rev-vdW-DF2": 1.74, "PBE0-D3(BJ)": 1.57}, "products": {"r²SCAN+rVV10": -0.66, "r²SCAN": -0.41, "rev-vdW-DF2": -0.59, "PBE0-D3(BJ)": -0.8}}, "barrier_eV": {"r²SCAN+rVV10": 0.37, "r²SCAN": 0.38, "rev-vdW-DF2": 0.38, "PBE0-D3(BJ)": 0.48}, "r²SCAN+rVV10": {"zero-point_energies_to_add_eV": {"before the top": 0.08, "top": 0.0, "products": -0.09}, "top's_imaginary_wavenumber_with_the_rest_of_the_film_held_per_cm": 392, "bare_film": {"M's_neighbours_Å": "H 1.49, N 1.79, C 1.86, C 1.93", "X's_neighbours_Å": "Si 1.49", "distances_Å": {"M–X": 1.49}, "Bader_charges": {"M": 2.8, "X": -0.67}, "gap_at_Γ_eV": {"r²SCAN+rVV10": 3.15, "PBE0-D3(BJ)": 4.64}}, "before the top": {"distances_Å": {"M–X": 1.46, "M–Y": 3.15, "Y–H": 1.44, "X–H": 1.92}, "Bader_charges": {"M": 2.8, "X": -0.67, "Y": -0.09, "H": 0.09}, "Y's_neighbours_Å": "H 1.44", "gap_at_Γ_eV": {"r²SCAN+rVV10": 3.16, "PBE0-D3(BJ)": 4.64}}, "top": {"distances_Å": {"M–X": 1.63, "M–Y": 2.87, "Y–H": 1.72, "X–H": 0.94}, "Bader_charges": {"M": 2.78, "X": -0.44, "Y": -0.5, "H": 0.2}, "gap_at_Γ_eV": {"r²SCAN+rVV10": 3.1, "PBE0-D3(BJ)": 4.59}}, "products": {"distances_Å": {"M–Y": 2.22}, "Bader_charges": {"M": 2.79, "Y": -0.69}, "Y's_neighbours_Å": "Si 2.22", "gap_at_Γ_eV": {"r²SCAN+rVV10": 3.15, "PBE0-D3(BJ)": 4.64}}, "atoms_about_M_at_the_top_Å": "Si(M) 0.00 0.00 0.00; H(X) 0.55 -0.74 -1.34; N -1.68 -0.17 0.54; C 0.91 -1.32 0.91; H(H) 0.02 -0.17 -1.87; C 1.04 1.42 0.72; Si 1.31 0.11 2.13; Si -1.65 0.42 2.23; Br(Y) -1.08 1.02 -2.45; H 2.02 1.02 -2.28; H -1.57 -1.52 -2.69; N 2.86 0.99 -1.70; H -0.13 -2.51 -2.81; H 0.09 3.22 -2.31; N -0.27 3.68 -1.48; C -1.23 -2.54 -2.89; H 0.93 -0.14 -4.39; H -1.27 0.58 -4.59", "rates": {"25 °C": {"log10_prefactor_per_s": 13.9, "log10_rate_once_there_per_s": 7.6, "log10_rate_at_1_bar_per_s": -24.0, "its_range_over_the_methods": [-30.5, -21.6], "free_energy_of_reaction_eV": -0.6}, "400 °C": {"log10_prefactor_per_s": 13.3, "log10_rate_once_there_per_s": 10.5, "log10_rate_at_1_bar_per_s": -7.8, "its_range_over_the_methods": [-10.7, -6.7], "free_energy_of_reaction_eV": -0.49}, "900 °C": {"log10_prefactor_per_s": 13.1, "log10_rate_once_there_per_s": 11.5, "log10_rate_at_1_bar_per_s": -2.1, "its_range_over_the_methods": [-3.8, -1.5], "free_energy_of_reaction_eV": -0.37}}}}, {"cell": 2, "atoms_M_and_X": [1, 105], "chosen_for": "a low top", "outcome": "The path has one saddle.", "over_the_free_gas_and_the_bare_film_eV": {"before the top": {"r²SCAN+rVV10": -0.16, "r²SCAN": 0.19, "rev-vdW-DF2": -0.11, "PBE0-D3(BJ)": -0.3}, "top": {"r²SCAN+rVV10": 0.56, "r²SCAN": 0.96, "rev-vdW-DF2": 0.51, "PBE0-D3(BJ)": 0.52}, "products": {"r²SCAN+rVV10": -1.02, "r²SCAN": -0.75, "rev-vdW-DF2": -1.04, "PBE0-D3(BJ)": -1.06}}, "barrier_eV": {"r²SCAN+rVV10": 0.73, "r²SCAN": 0.76, "rev-vdW-DF2": 0.61, "PBE0-D3(BJ)": 0.81}, "r²SCAN+rVV10": {"zero-point_energies_to_add_eV": {"before the top": 0.04, "top": 0.01, "products": -0.1}, "top's_imaginary_wavenumber_with_the_rest_of_the_film_held_per_cm": 433, "bare_film": {"M's_neighbours_Å": "H 1.49, C 1.82, C 1.88, C 1.96", "X's_neighbours_Å": "Si 1.49", "distances_Å": {"M–X": 1.49}, "Bader_charges": {"M": 2.72, "X": -0.67}, "gap_at_Γ_eV": {"r²SCAN+rVV10": 3.06, "PBE0-D3(BJ)": 4.65}}, "before the top": {"distances_Å": {"M–X": 1.5, "M–Y": 3.97, "Y–H": 1.49, "X–H": 1.16}, "Bader_charges": {"M": 2.72, "X": -0.62, "Y": -0.31, "H": 0.22}, "Y's_neighbours_Å": "H 1.49", "gap_at_Γ_eV": {"r²SCAN+rVV10": 3.06, "PBE0-D3(BJ)": 4.64}}, "top": {"distances_Å": {"M–X": 1.8, "M–Y": 3.21, "Y–H": 1.96, "X–H": 0.84}, "Bader_charges": {"M": 2.66, "X": -0.29, "Y": -0.64, "H": 0.16}, "gap_at_Γ_eV": {"r²SCAN+rVV10": 2.78, "PBE0-D3(BJ)": 4.31}}, "products": {"distances_Å": {"M–Y": 2.3}, "Bader_charges": {"M": 2.67, "Y": -0.7}, "Y's_neighbours_Å": "Si 2.30", "gap_at_Γ_eV": {"r²SCAN+rVV10": 3.04, "PBE0-D3(BJ)": 4.62}}, "atoms_about_M_at_the_top_Å": "Si(M) 0.00 0.00 0.00; H(X) -0.79 -0.96 -1.29; C 0.51 0.18 1.73; C 1.44 0.33 -1.12; C -1.78 0.59 0.42; H(H) -0.36 -1.63 -1.04; H 2.10 -0.49 -0.79; H 1.17 0.06 -2.16; Si -1.16 0.96 2.17; Si -1.64 2.19 -0.63; N -1.48 1.55 -2.25; Br(Y) 0.77 -3.10 -0.37; Si -3.24 -0.59 0.32; N -3.02 -2.06 -0.55; H -1.25 -3.03 1.74; N -2.87 -0.95 -3.21; H -1.26 -3.61 -2.60; H 3.02 -4.03 -1.22", "rates": {"25 °C": {"log10_prefactor_per_s": 13.1, "log10_rate_once_there_per_s": 0.8, "log10_rate_at_1_bar_per_s": -4.3, "its_range_over_the_methods": [-11.0, -3.4], "free_energy_of_reaction_eV": -0.97}, "400 °C": {"log10_prefactor_per_s": 13.1, "log10_rate_once_there_per_s": 7.6, "log10_rate_at_1_bar_per_s": 1.3, "its_range_over_the_methods": [-1.7, 1.7], "free_energy_of_reaction_eV": -0.88}, "900 °C": {"log10_prefactor_per_s": 13.1, "log10_rate_once_there_per_s": 10.0, "log10_rate_at_1_bar_per_s": 3.4, "its_range_over_the_methods": [1.7, 3.6], "free_energy_of_reaction_eV": -0.79}}}}, {"cell": 2, "atoms_M_and_X": [14, 109], "chosen_for": "low products", "outcome": "The path has one saddle. The barrier counts from another minimum of the molecule's, which lies 0.07 eV under the path's start. That minimum was found close by in another search, which may not be among these runs.", "over_the_free_gas_and_the_bare_film_eV": {"before the top": {"r²SCAN+rVV10": -0.16, "r²SCAN": 0.19, "rev-vdW-DF2": -0.11, "PBE0-D3(BJ)": -0.3}, "top": {"r²SCAN+rVV10": 1.06, "r²SCAN": 1.43, "rev-vdW-DF2": 1.08, "PBE0-D3(BJ)": 0.96}, "products": {"r²SCAN+rVV10": -1.18, "r²SCAN": -0.91, "rev-vdW-DF2": -1.14, "PBE0-D3(BJ)": -1.25}}, "barrier_eV": {"r²SCAN+rVV10": 1.23, "r²SCAN": 1.24, "rev-vdW-DF2": 1.19, "PBE0-D3(BJ)": 1.26}, "r²SCAN+rVV10": {"zero-point_energies_to_add_eV": {"before the top": 0.05, "top": 0.02, "products": -0.09}, "top's_imaginary_wavenumber_with_the_rest_of_the_film_held_per_cm": 267, "bare_film": {"M's_neighbours_Å": "H 1.49, N 1.71, N 1.76, C 1.92", "X's_neighbours_Å": "Si 1.49", "distances_Å": {"M–X": 1.49}, "Bader_charges": {"M": 2.87, "X": -0.67}, "gap_at_Γ_eV": {"r²SCAN+rVV10": 3.06, "PBE0-D3(BJ)": 4.65}}, "before the top": {"distances_Å": {"M–X": 1.47, "M–Y": 3.56, "Y–H": 1.49, "X–H": 3.86}, "Bader_charges": {"M": 2.87, "X": -0.66, "Y": -0.31, "H": 0.22}, "Y's_neighbours_Å": "H 1.49", "gap_at_Γ_eV": {"r²SCAN+rVV10": 3.06, "PBE0-D3(BJ)": 4.64}}, "top": {"distances_Å": {"M–X": 1.68, "M–Y": 3.19, "Y–H": 1.74, "X–H": 0.91}, "Bader_charges": {"M": 2.84, "X": -0.44, "Y": -0.53, "H": 0.24}, "gap_at_Γ_eV": {"r²SCAN+rVV10": 2.72, "PBE0-D3(BJ)": 4.23}}, "products": {"distances_Å": {"M–Y": 2.24}, "Bader_charges": {"M": 2.87, "Y": -0.71}, "Y's_neighbours_Å": "Si 2.24", "gap_at_Γ_eV": {"r²SCAN+rVV10": 3.06, "PBE0-D3(BJ)": 4.63}}, "atoms_about_M_at_the_top_Å": "Si(M) 0.00 0.00 0.00; H(X) 0.05 1.30 1.06; N -0.03 -0.93 -1.42; N -1.39 -0.59 0.81; C 1.86 -0.24 0.22; H(H) -0.19 1.94 0.46; Si 1.44 -1.93 -0.62; Si -1.32 -0.07 2.47; C 0.48 -0.44 2.93; Br(Y) -0.48 3.04 -0.85; H 0.76 1.91 -2.84; N -1.95 1.52 2.77; H 1.93 3.40 -0.29; H -2.41 3.83 -1.73; H -0.40 3.58 -3.33", "rates": {"25 °C": {"log10_prefactor_per_s": 12.8, "log10_rate_once_there_per_s": -7.9, "log10_rate_at_1_bar_per_s": -13.2, "its_range_over_the_methods": [-19.5, -11.5], "free_energy_of_reaction_eV": -1.13}, "400 °C": {"log10_prefactor_per_s": 12.7, "log10_rate_once_there_per_s": 3.5, "log10_rate_at_1_bar_per_s": -3.0, "its_range_over_the_methods": [-5.8, -2.2], "free_energy_of_reaction_eV": -1.04}, "900 °C": {"log10_prefactor_per_s": 12.6, "log10_rate_once_there_per_s": 7.3, "log10_rate_at_1_bar_per_s": 0.6, "its_range_over_the_methods": [-0.9, 1.1], "free_energy_of_reaction_eV": -0.95}}}}, {"cell": 3, "atoms_M_and_X": [8, 108], "chosen_for": "a low top", "outcome": "By DFT, the molecule splits at another bond first, so only these products are given, as DFT relaxed them from the potential's.", "over_the_free_gas_and_the_bare_film_eV": {"products": {"r²SCAN+rVV10": -0.77, "r²SCAN": -0.5, "rev-vdW-DF2": -0.73, "PBE0-D3(BJ)": -0.87}}, "r²SCAN+rVV10": {"zero-point_energies_to_add_eV": {"products": -0.1}, "bare_film": {"M's_neighbours_Å": "H 1.49, N 1.77, C 2.01, C 2.08", "X's_neighbours_Å": "Si 1.49", "distances_Å": {"M–X": 1.49}, "Bader_charges": {"M": 2.66, "X": -0.67}, "gap_at_Γ_eV": {"r²SCAN+rVV10": 1.75, "PBE0-D3(BJ)": 3.19}}, "products": {"distances_Å": {"M–Y": 2.3}, "Bader_charges": {"M": 2.61, "Y": -0.7}, "Y's_neighbours_Å": "Si 2.30", "gap_at_Γ_eV": {"r²SCAN+rVV10": 1.71, "PBE0-D3(BJ)": 3.16}}, "atoms_about_M_in_the_products_Å": "Si(M) 0.00 0.00 0.00; N -1.58 -0.01 0.75; C 1.24 -0.54 1.46; C -0.21 -0.48 -1.99; Br(Y) 0.38 2.24 -0.34; H 0.42 0.36 -2.34; Si -2.75 -0.99 -0.19; N 2.88 0.49 -0.57; H 2.77 1.45 -0.90; H -1.88 2.16 -2.30; H 2.84 2.76 1.20; H 0.03 3.70 -2.59; H 0.61 4.28 1.65", "rates": {"25 °C": {"free_energy_of_reaction_eV": -0.71}, "400 °C": {"free_energy_of_reaction_eV": -0.61}, "900 °C": {"free_energy_of_reaction_eV": -0.51}}}}, {"cell": 4, "atoms_M_and_X": [11, 106], "chosen_for": "a low top", "outcome": "The path has 2 saddles. The barrier counts from another minimum of the molecule's, which lies 0.03 eV under the path's start.", "over_the_free_gas_and_the_bare_film_eV": {"before the top": {"r²SCAN+rVV10": -0.53, "r²SCAN": -0.16, "rev-vdW-DF2": -0.54, "PBE0-D3(BJ)": -0.63}, "top": {"r²SCAN+rVV10": 0.03, "r²SCAN": 0.45, "rev-vdW-DF2": -0.1, "PBE0-D3(BJ)": 0.09}, "products": {"r²SCAN+rVV10": -0.8, "r²SCAN": -0.53, "rev-vdW-DF2": -0.83, "PBE0-D3(BJ)": -0.84}}, "barrier_eV": {"r²SCAN+rVV10": 0.56, "r²SCAN": 0.61, "rev-vdW-DF2": 0.44, "PBE0-D3(BJ)": 0.72}, "r²SCAN+rVV10": {"zero-point_energies_to_add_eV": {"before the top": 0.05, "top": 0.02, "products": -0.1}, "top's_imaginary_wavenumber_with_the_rest_of_the_film_held_per_cm": 27, "each_step's_start,_saddle_and_end_over_the_path's_start,_at_the_search's_settings,_eV": [[0.0, 0.49, 0.48], [0.48, 0.53, 0.06]], "bare_film": {"M's_neighbours_Å": "H 1.49, N 1.81, C 1.94, C 2.13", "X's_neighbours_Å": "Si 1.49", "distances_Å": {"M–X": 1.49}, "Bader_charges": {"M": 2.63, "X": -0.67}, "gap_at_Γ_eV": {"r²SCAN+rVV10": 1.77, "PBE0-D3(BJ)": 3.17}}, "before the top": {"distances_Å": {"M–X": 1.48, "M–Y": 3.88, "Y–H": 1.46, "X–H": 2.19}, "Bader_charges": {"M": 2.62, "X": -0.67, "Y": -0.25, "H": 0.22}, "Y's_neighbours_Å": "H 1.46", "gap_at_Γ_eV": {"r²SCAN+rVV10": 1.8, "PBE0-D3(BJ)": 3.2}}, "top": {"distances_Å": {"M–X": 2.9, "M–Y": 3.59, "Y–H": 2.59, "X–H": 0.76}, "Bader_charges": {"M": 2.58, "X": -0.07, "Y": -0.74, "H": 0.03}, "gap_at_Γ_eV": {"r²SCAN+rVV10": 0.85, "PBE0-D3(BJ)": 2.22}}, "products": {"distances_Å": {"M–Y": 2.35}, "Bader_charges": {"M": 2.59, "Y": -0.68}, "Y's_neighbours_Å": "Si 2.35", "gap_at_Γ_eV": {"r²SCAN+rVV10": 1.6, "PBE0-D3(BJ)": 3.0}}, "atoms_about_M_at_the_top_Å": "Si(M) 0.00 0.00 0.00; N -1.10 -0.58 1.21; C 0.74 1.68 0.42; C 0.62 -0.83 -1.69; H 1.30 1.40 1.33; H -1.35 -1.80 -1.24; H(H) 1.30 -2.34 0.75; H 2.80 -0.43 -0.19; H(X) 1.17 -2.65 0.07; Si -1.57 -2.28 1.11; Si 2.65 -0.94 -1.58; Br(Y) 1.81 -1.03 2.92; H 0.60 1.56 3.54; N -0.93 -3.83 1.60; H 3.42 -2.14 1.60; H 2.32 -4.00 1.20; N 4.15 -2.84 1.36; N -0.17 -5.21 -0.48; Si 0.13 -5.14 1.20; C 1.93 -4.95 1.56; N 2.66 -4.60 -1.58; H 2.91 -3.00 4.15", "rates": {"25 °C": {"log10_prefactor_per_s": 13.0, "log10_rate_once_there_per_s": 3.6, "log10_rate_at_1_bar_per_s": 3.6, "its_range_over_the_methods": [-2.6, 5.5], "free_energy_of_reaction_eV": -0.76}, "400 °C": {"log10_prefactor_per_s": 13.1, "log10_rate_once_there_per_s": 8.9, "log10_rate_at_1_bar_per_s": 5.3, "its_range_over_the_methods": [2.2, 6.2], "free_energy_of_reaction_eV": -0.67}, "900 °C": {"log10_prefactor_per_s": 13.2, "log10_rate_once_there_per_s": 10.8, "log10_rate_at_1_bar_per_s": 5.8, "its_range_over_the_methods": [4.0, 6.4], "free_energy_of_reaction_eV": -0.58}}}}, {"cell": 4, "atoms_M_and_X": [12, 108], "chosen_for": "being typical", "outcome": "The path has one saddle. The barrier counts from another minimum of the molecule's, which lies 0.12 eV under the path's start.", "over_the_free_gas_and_the_bare_film_eV": {"before the top": {"r²SCAN+rVV10": 1.02, "r²SCAN": 1.44, "rev-vdW-DF2": 0.92, "PBE0-D3(BJ)": 0.84}, "top": {"r²SCAN+rVV10": 1.43, "r²SCAN": 1.85, "rev-vdW-DF2": 1.29, "PBE0-D3(BJ)": 1.3}, "products": {"r²SCAN+rVV10": -0.47, "r²SCAN": -0.17, "rev-vdW-DF2": -0.5, "PBE0-D3(BJ)": -0.61}}, "barrier_eV": {"r²SCAN+rVV10": 0.4, "r²SCAN": 0.41, "rev-vdW-DF2": 0.37, "PBE0-D3(BJ)": 0.46}, "r²SCAN+rVV10": {"zero-point_energies_to_add_eV": {"before the top": 0.08, "top": 0.01, "products": -0.09}, "top's_imaginary_wavenumber_with_the_rest_of_the_film_held_per_cm": 344, "bare_film": {"M's_neighbours_Å": "H 1.50, C 1.82, C 1.84, C 1.88", "X's_neighbours_Å": "Si 1.50", "distances_Å": {"M–X": 1.5}, "Bader_charges": {"M": 2.76, "X": -0.68}, "gap_at_Γ_eV": {"r²SCAN+rVV10": 1.77, "PBE0-D3(BJ)": 3.17}}, "before the top": {"distances_Å": {"M–X": 1.49, "M–Y": 3.64, "Y–H": 1.44, "X–H": 2.11}, "Bader_charges": {"M": 2.76, "X": -0.68, "Y": -0.09, "H": 0.1}, "Y's_neighbours_Å": "H 1.44", "other_bonds_changed": {"made": {"Si–C": 1}}, "gap_at_Γ_eV": {"r²SCAN+rVV10": 1.4, "PBE0-D3(BJ)": 2.76}}, "top": {"distances_Å": {"M–X": 1.8, "M–Y": 3.36, "Y–H": 1.92, "X–H": 0.83}, "Bader_charges": {"M": 2.72, "X": -0.3, "Y": -0.6, "H": 0.18}, "other_bonds_changed": {"made": {"Si–C": 1}}, "gap_at_Γ_eV": {"r²SCAN+rVV10": 1.38, "PBE0-D3(BJ)": 2.7}}, "products": {"distances_Å": {"M–Y": 2.29}, "Bader_charges": {"M": 2.74, "Y": -0.7}, "Y's_neighbours_Å": "Si 2.29", "gap_at_Γ_eV": {"r²SCAN+rVV10": 1.69, "PBE0-D3(BJ)": 3.08}}, "atoms_about_M_at_the_top_Å": "Si(M) 0.00 0.00 0.00; C -0.90 -1.53 -0.18; C -0.14 0.76 -1.62; H(X) 1.22 -1.08 0.76; C 0.33 1.57 0.91; H(H) 1.89 -0.63 0.54; H -0.58 -2.33 0.49; Si 0.02 2.37 -0.72; N -2.41 0.75 0.50; Si -1.36 1.46 1.77; Si -2.65 -0.94 0.13; Si 1.19 0.00 -2.73; Si -0.40 -2.17 -2.02; Br(Y) 3.33 0.50 -0.05; H 1.11 -3.24 -0.58; H 3.45 -0.04 -2.32; H 3.43 -2.35 0.56; N 3.54 -2.97 -0.24; H 4.18 1.80 1.87; H 5.65 0.04 0.78; H 5.30 -0.11 -2.14", "rates": {"25 °C": {"log10_prefactor_per_s": 13.8, "log10_rate_once_there_per_s": 7.0, "log10_rate_at_1_bar_per_s": -19.2, "its_range_over_the_methods": [-26.3, -16.9], "free_energy_of_reaction_eV": -0.41}, "400 °C": {"log10_prefactor_per_s": 13.5, "log10_rate_once_there_per_s": 10.4, "log10_rate_at_1_bar_per_s": -5.5, "its_range_over_the_methods": [-8.6, -4.5], "free_energy_of_reaction_eV": -0.31}, "900 °C": {"log10_prefactor_per_s": 13.4, "log10_rate_once_there_per_s": 11.7, "log10_rate_at_1_bar_per_s": -0.6, "its_range_over_the_methods": [-2.4, 0.0], "free_energy_of_reaction_eV": -0.2}}}}, {"cell": 4, "atoms_M_and_X": [16, 109], "chosen_for": "being typical", "outcome": "The path has one saddle. The barrier counts from another minimum of the molecule's, which lies 0.03 eV under the path's start.", "over_the_free_gas_and_the_bare_film_eV": {"before the top": {"r²SCAN+rVV10": -0.53, "r²SCAN": -0.16, "rev-vdW-DF2": -0.54, "PBE0-D3(BJ)": -0.63}, "top": {"r²SCAN+rVV10": 0.66, "r²SCAN": 1.05, "rev-vdW-DF2": 0.52, "PBE0-D3(BJ)": 0.62}, "products": {"r²SCAN+rVV10": -0.91, "r²SCAN": -0.64, "rev-vdW-DF2": -0.9, "PBE0-D3(BJ)": -1.03}}, "barrier_eV": {"r²SCAN+rVV10": 1.19, "r²SCAN": 1.21, "rev-vdW-DF2": 1.06, "PBE0-D3(BJ)": 1.24}, "r²SCAN+rVV10": {"zero-point_energies_to_add_eV": {"before the top": 0.05, "top": 0.05, "products": -0.09}, "top's_imaginary_wavenumber_with_the_rest_of_the_film_held_per_cm": 78, "bare_film": {"M's_neighbours_Å": "H 1.50, C 1.78, C 1.82, C 1.97", "X's_neighbours_Å": "Si 1.50", "distances_Å": {"M–X": 1.5}, "Bader_charges": {"M": 2.76, "X": -0.67}, "gap_at_Γ_eV": {"r²SCAN+rVV10": 1.77, "PBE0-D3(BJ)": 3.17}}, "before the top": {"distances_Å": {"M–X": 1.49, "M–Y": 4.07, "Y–H": 1.48, "X–H": 2.66}, "Bader_charges": {"M": 2.76, "X": -0.67, "Y": -0.28, "H": 0.24}, "Y's_neighbours_Å": "H 1.48", "gap_at_Γ_eV": {"r²SCAN+rVV10": 1.8, "PBE0-D3(BJ)": 3.2}}, "top": {"distances_Å": {"M–X": 2.41, "M–Y": 3.22, "Y–H": 2.32, "X–H": 0.76}, "Bader_charges": {"M": 2.62, "X": -0.08, "Y": -0.66, "H": 0.03}, "other_bonds_changed": {"made": {"Si–C": 1}}, "gap_at_Γ_eV": {"r²SCAN+rVV10": 1.25, "PBE0-D3(BJ)": 2.6}}, "products": {"distances_Å": {"M–Y": 2.31}, "Bader_charges": {"M": 2.74, "Y": -0.69}, "Y's_neighbours_Å": "Si 2.31", "gap_at_Γ_eV": {"r²SCAN+rVV10": 1.83, "PBE0-D3(BJ)": 3.24}}, "atoms_about_M_at_the_top_Å": "Si(M) 0.00 0.00 0.00; C -0.79 -1.03 1.18; C 0.53 1.59 0.64; C -0.88 -0.09 -1.63; H(H) 2.18 -0.21 -0.83; H(X) 2.09 0.50 -1.09; C -1.01 -2.30 0.35; Si -0.27 2.54 -0.72; Si -1.30 -1.91 -1.53; Si -0.65 2.03 1.97; Si -2.20 1.50 -1.20; Si 0.23 0.68 -2.97; H -0.31 -3.10 0.58; Si 2.23 2.09 0.95; N 0.64 2.26 -2.20; Br(Y) 2.15 -2.40 -0.07; H 1.66 -2.19 2.17; H 2.96 1.97 -0.31; H 2.26 -0.76 -2.66; C 1.59 -0.61 -3.53; H 3.81 1.02 -1.40; H 4.35 -0.66 -0.70; N 4.50 1.49 -1.98; H 4.96 -1.72 0.53", "rates": {"25 °C": {"log10_prefactor_per_s": 12.2, "log10_rate_once_there_per_s": -7.9, "log10_rate_at_1_bar_per_s": -7.9, "its_range_over_the_methods": [-13.5, -5.7], "free_energy_of_reaction_eV": -0.85}, "400 °C": {"log10_prefactor_per_s": 12.4, "log10_rate_once_there_per_s": 3.5, "log10_rate_at_1_bar_per_s": -0.1, "its_range_over_the_methods": [-3.0, 1.0], "free_energy_of_reaction_eV": -0.74}, "900 °C": {"log10_prefactor_per_s": 12.6, "log10_rate_once_there_per_s": 7.5, "log10_rate_at_1_bar_per_s": 2.5, "its_range_over_the_methods": [0.8, 3.0], "free_energy_of_reaction_eV": -0.64}}}}], "run_times": ["r²SCAN+rVV10 relaxation of the film alone, in VASP, 5 runs (132 atoms): 229 to 448 s each on 16 vCPUs (AMD EPYC).", "a search for the reaction's paths with the learned potential PET-MAD and D3(BJ), 5 runs (134 atoms): 2,505 to 4,555 s each on 8 vCPUs (AMD EPYC, Intel Xeon).", "r²SCAN+rVV10 search for the saddle and its two sides, in VASP, with the learned potential PET-MAD choosing the steps, 7 runs (134 atoms): 1,217 to 2,515 s each on 16 vCPUs (AMD EPYC, Intel Xeon).", "r²SCAN+rVV10 relaxation of the products, in VASP, with the learned potential PET-MAD choosing the steps, 13 runs (132 atoms): 152 to 784 s each on 16 vCPUs (AMD EPYC, Intel Xeon).", "single points in r²SCAN+rVV10, then rev-vdW-DF2, then r²SCAN, then PBE0-D3(BJ), in VASP, 24 runs (2 to 134 atoms): 162 to 1,587 s each on 16 vCPUs (AMD EPYC, Intel Xeon).", "r²SCAN+rVV10 vibrations of the reacting atoms, by finite differences, in VASP, 26 runs (132 to 134 atoms): 513 to 1,711 s each on 16 vCPUs (AMD EPYC, Intel Xeon).", "r²SCAN+rVV10 single points with no spin, opposed spins and as a triplet, in VASP, 13 runs (132 to 134 atoms): 372 to 1,449 s each on 16 vCPUs (AMD EPYC, Intel Xeon).", "r²SCAN+rVV10 relaxation of the film once the gas is taken out, in VASP, with the learned potential PET-MAD choosing the steps, 7 runs (132 atoms): 176 to 775 s each on 16 vCPUs (AMD EPYC, Intel Xeon).", "r²SCAN+rVV10 relaxation and vibrations of the free gas, in VASP, 2 runs (2 atoms): 198 to 370 s each on 16 vCPUs (AMD EPYC)."]}